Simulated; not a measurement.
{"formula": "Mn2TiO6", "space_group": "C2/m", "property": "magnetic ground state among collinear orders", "method": {"name": "r²SCAN+U+rVV10 (U = 1.7 eV on Mn and 1.4 eV on Ti)", "program": "dft", "known_error": "On oxides and halides with a U in our tests, it told rightly whether a magnet has a net moment or is an antiferromagnet in 158 of 184, missed measured ordered moments by 0.3 μB on average, and gave an order to 10 of 11 that really have none. Its competing phases and elements may have used any of our builds. Put on one zero, their energies agreed within 0.13 meV per atom in nine of ten, but about one magnetic run in fifty ended in another state."}, "notes": ["The moments are spins alone, and a site's is that within a sphere whose radius is about 0.4 of its atom's shortest bond.", "A label such as O2 counts that element's sites, in the structure's order.", "In our tests on oxides, the gap in r²SCAN with a U missed measured ones by 0.5 eV on average, and was about as often too wide as too narrow."], "caution": "Some of these results are doubtful; see the notes after them.", "structure": {"cell": {"a": 12.146, "b": 2.91, "c": 5.54, "beta": 99.06}, "sites": [["Mn", "4i", 0.3321, 0, 0.6638], ["Ti", "2a", 0, 0, 0], ["O", "4i", 0.1629, 0, 0.1111], ["O", "4i", 0.1751, 0, 0.5639], ["O", "4i", 0.4897, 0, 0.7636]], "relaxed_in": "r²SCAN+U+rVV10 (U = 1.7 eV on Mn and 1.4 eV on Ti)", "starting_structure": "a calculated one from the Alexandria database"}, "values": {"magnetic_order": "antiferromagnetic", "kind_of_order_is_decided_in_this_method": true, "net_moment_μB_per_formula_unit": 0.0, "site_moments_μB": {"Mn": [2.69, -2.69], "O2": [0.07, -0.07]}, "list_of_orders": [{"order": "the ground state's order (spins opposed in none of the Mn–Mn pairs at 2.87 Å and 1/3 at 4.72 Å)", "energy_meV_per_magnetic_atom": -1.9}, {"order": "spins opposed in none of the Mn–Mn pairs at 2.87 Å and 2/3 at 4.72 Å", "energy_meV_per_magnetic_atom": -1.6}, {"order": "spins opposed in none of the Mn–Mn pairs at 2.87 Å and all at 4.72 Å", "energy_meV_per_magnetic_atom": -0.1}, {"order": "parallel spins", "energy_meV_per_magnetic_atom": 0}, {"order": "spins opposed in all of the Mn–Mn pairs at 2.87 Å and all at 4.72 Å", "energy_meV_per_magnetic_atom": 16.2}]}, "ground_state": {"method": "r²SCAN+U+rVV10", "program": "dft", "energy_above_hull_meV_per_atom": 128}, "notes_on_the_results": {"notes": ["By their coarse meshes of k-points, the list's energies can be several meV off.", "Another structure of this formula, one from OQMD in space group P-31m, lies 103 meV per atom below the crystal.", "Spins are parallel out to 2.91 Å, and opposed in 1/3 of the Mn–Mn pairs at 4.72 Å and in none at 5.02 Å. The spins form (100) layers 2.0 to 4.0 Å apart, two up and two down.", "This is the lowest state found from 18 collinear starts. The list's distances and energies, per Mn, are from rougher runs with fewer k-points, on the structure relaxed from parallel spins. With the two compared states relaxed and with the full k-points, this state lies 1.9 meV per Mn below parallel spins. The list leaves out further states, from +16.5 up."]}}